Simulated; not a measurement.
{"formula": "LaNi5Ga2", "space_group": "Immm", "property": "plasma frequency and Fermi velocity", "method": {"name": "r²SCAN", "program": "The DFT code and BoltzTraP2 26.3.1", "known_error": "In our tests on 28 metals, its plasma frequencies missed the measured ones by 13% in the median and were mostly too high, most of all in the magnets Fe and FeSn, at 1.7 and 2.6 times the measured."}, "notes": ["BoltzTraP2 interpolated the bands from 283 irreducible k-points. The sums over the Fermi surface are at 300 K, without spin–orbit coupling. The plasma frequency is Drude's, unscreened. All electrons are taken to have one mean free path λ, which isn't calculated. Correlations that make electrons heavier are left out."], "structure": {"cell": {"a": 3.735, "b": 6.567, "c": 9.495}, "sites": [["La", "2a", 0, 0, 0], ["Ni", "2d", 0.5, 0, 0.5], ["Ni", "8l", 0, 0.1847, 0.3643], ["Ga", "4j", 0.5, 0, 0.2591]], "relaxed_in": "r²SCAN", "starting_structure": "a calculated one from the Alexandria database"}, "values": {"plasma_frequency_eV": 3.82, "rms_fermi_velocity_1e5_m_per_s": 3.91, "resistivity_times_mean_free_path_1e-16_ohm_m2": 14.1, "lowest_plasma_frequency_eV": 3.12, "highest_plasma_frequency_eV": 4.18, "resistivity_times_mean_free_path_along_best_axis_1e-16_ohm_m2": 12.4, "resistivity_times_mean_free_path_along_worst_axis_1e-16_ohm_m2": 19.0}, "ground_state": {"method": "r²SCAN", "program": "dft", "energy_above_hull_meV_per_atom": 113, "magnetic_order": "none"}, "notes_on_the_results": {"notes": ["The plasma frequency is 4.18 eV along b, 4.07 along a and 3.12 along c, with a root mean square of 3.82. On their own k-mesh, these sums have 0.53 states per eV and atom at the Fermi level.", "The resistivity times λ is 12.4 × 10⁻¹⁶ Ω m² along a, 12.6 along b and 19.0 along c, with a harmonic mean of 14.1."]}, "run_times": {"this_property": ["r²SCAN single point with band energies (8 atoms, 432 k-points, bands at 114 k-points): 28 s on 4 vCPUs (Intel Xeon).", "r²SCAN single point with band energies, 2 runs (8 atoms, 432 k-points): 6 s (bands at 283 k-points) and 7 s (bands at 320 k-points) on 16 vCPUs (AMD EPYC).", "BoltzTraP2, band interpolation and Boltzmann transport, 2 runs (8 atoms, 6 bands): 4 s (114 irreducible k-points) and 4 s (283 irreducible k-points) on 4 vCPUs (Intel Xeon).", "Together these used 5.9 vCPU-minutes."]}}